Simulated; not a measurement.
{"series": "Knocking the modifier's own atom off bare TiN(100), along the normal (1 in the cell, or 1.4 per nm²)", "what_changes": "the modifier, and with it the site", "about": "These values are gathered from the members' own records, and the series may have further members that aren't given here. A pair of members is compared in the methods that have both. The methods disagree on it if two put it in opposite orders, each by more than any stated margin, and it's otherwise too close to tell if one is within that margin. Signs are counted likewise. A percentage is null where the mean size is within the margin. Agreement between methods doesn't show that they're right.", "quantities": [{"quantity": "the least kick that takes it off, in eV", "methods_and_checks": ["Molecular dynamics in r²SCAN in VASP, on few k-points, with each threshold found to within 3%. Where surfaces are compared, each has one site, chosen for its few bonds to the host, and beside a foreign atom if any is. It needn't be the easiest site. A group's atoms all get the same velocity, and the threshold for a recoil of just one of them could be quite different. A sample was searched again in other functionals. Three thresholds in r²SCAN were checked against electron-beam damage. A threshold's largest part is the energy to free an atom, which was checked by 24 elements' cohesive energies, without zero-point or spin–orbit terms. In r²SCAN those are a mean of 0.36 eV (6%) off, and the differences between elements 0.51 eV (25%), of which 94% have the right sign. The three thresholds meet the marks that were set beforehand, and those differences miss theirs, of 20%. Neither check has a surface of this sort, so it's unchecked."], "members": [{"member": "added Cl: Cl from atom 64, with 1 bond to Ti", "note": "Its own record lists doubts.", "r²SCAN": 4.34}, {"member": "added F: F from atom 64, with 1 bond to Ti", "note": "Its own record lists doubts.", "r²SCAN": 6.2}, {"member": "added O: O from atom 64, with 1 bond to Ti", "note": "Its own record lists doubts.", "r²SCAN": 8.13}]}, {"quantity": "the frozen removal energy, in eV", "methods_and_checks": ["In VASP, on few k-points. The energy to take the kicked atoms far away with every atom frozen, theirs and the slab's, as single points on the r²SCAN structure. The slab and the free atoms are each neutral, and each the lowest that a few starting spins led to. The other methods start from r²SCAN's electronic states, and only rVV10 has long-range dispersion. Nothing relaxes, so it's more than a desorption energy. It can't be measured."], "members": [{"member": "added Cl: Cl from atom 64, with 1 bond to Ti", "note": "Its own record lists doubts.", "r²SCAN": 4.53, "r²SCAN+rVV10": 4.63, "PBEsol": 4.52, "RPBE": 4.12}, {"member": "added F: F from atom 64, with 1 bond to Ti", "note": "Its own record lists doubts.", "r²SCAN": 6.12, "r²SCAN+rVV10": 6.16, "PBEsol": 6.26, "RPBE": 5.75}, {"member": "added O: O from atom 64, with 1 bond to Ti", "note": "Its own record lists doubts.", "r²SCAN": 7.63, "r²SCAN+rVV10": 7.7, "PBEsol": 8.01, "RPBE": 7.38}], "agreement": {"margin": 0.1, "all methods": {"on_each_member's_sign": {"agree": 3, "disagree": 0}, "on_each_pair's_order": {"agree": 3, "disagree": 0}}, "r²SCAN+rVV10 against r²SCAN": {"on_each_member's_sign": {"agree": 3, "disagree": 0}, "on_each_pair's_order": {"agree": 3, "disagree": 0}, "mean_difference": 0.07, "mean_absolute_difference_as_percent_of_the_mean_size": 1.1, "mean_absolute_difference_in_changes_between_members_as_percent_of_their_mean_size": 1.9}, "PBEsol against r²SCAN": {"on_each_member's_sign": {"agree": 3, "disagree": 0}, "on_each_pair's_order": {"agree": 3, "disagree": 0}, "mean_difference": 0.17, "mean_absolute_difference_as_percent_of_the_mean_size": 2.9, "mean_absolute_difference_in_changes_between_members_as_percent_of_their_mean_size": 12.6}, "RPBE against r²SCAN": {"on_each_member's_sign": {"agree": 3, "disagree": 0}, "on_each_pair's_order": {"agree": 3, "disagree": 0}, "mean_difference": -0.343, "mean_absolute_difference_as_percent_of_the_mean_size": 5.6, "mean_absolute_difference_in_changes_between_members_as_percent_of_their_mean_size": 5.2}}}]}